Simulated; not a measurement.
{"fragment": "SiHI2", "formula": "SiHI2", "covered_by": "I*, 7 in the cell, or 5.6 a nm²", "face": "tetragonal MoSi₂(112)", "about": "Part of a network of reactions for the thermal atomic layer deposition of MoSi2 on itself. The slab was cut from the crystal at rev-vdW-DF2's lattice (a = 3.215, c = 7.867 Å), and is 8.3 Å thick, with its lowest 57% of atoms held and Si outermost. In rev-vdW-DF2 it had the lowest surface energy of 19 endings of 9 low-index faces that aren't polar, each in its smallest cell, at chemical potentials midway between those of the film's equilibria with its two neighbouring solids. In rev-vdW-DF2's tests of this slab with Cl, CO and an adatom, a finer k-mesh than the energies' moved an energy of adsorption by up to 0.02 eV (1.8%), a wider cell (where the site was the same) by 0.03 eV (2.3%), and more held layers by 0.09 eV (7.4%), where the percentages are of those energies' mean size. Its outer atoms shift off their symmetric places, in patterns that lie within 0.02 eV a cell of one another. The film is taken to be this form of the crystal, though it may grow in another, or be amorphous.", "method": "Plane-wave PAW DFT in our DFT code. rev-vdW-DF2 made the structures and vibrations, from starts that learned potentials proposed, and r²SCAN+rVV10, optB88-vdW and RPBE are single points on those structures. optB88-vdW is close kin to rev-vdW-DF2, so their agreement shows little. RPBE has no dispersion, so it binds large fragments too weakly, to the slab and to each other. A star marks what is adsorbed. Energies are electronic, with no zero-point energy unless they say so. PET-MAD ran with D3 dispersion. The slab is Mo24Si60, with its lowest 48 atoms held, in a cell of 1.24 nm² by 25 Å, with a dipole correction. Its k-mesh is 2×2 shifted for structures and 3×3 for energies, which are extrapolated from a Gaussian smearing of 0.2 eV. Each energy had a search for lower electronic states. rev-vdW-DF2's also tested for a magnet, and the other methods have spin only where it found one. In a bond or a structure the slab's atoms are marked (s) and the layer's (l), and z is from the slab's highest atom under the layer alone. Atoms count as bonded within 1.22 times the sum of their covalent radii plus 0.1 Å, and hollows of different stacking aren't told apart. Wavenumbers are with the slab held still, so by the reduced mass the stretch of a bond to one of its atoms is too low, by up to about half where that atom is much the lighter. The layer is held still too, so the stretch of a heavy atom's bond to one of its light atoms can be several times too low. The layer's copies are spectators, and whatever the equation names is added to them. Every structure has that same count, which stay whole on the slab but are arranged anew, and its energy is taken against the layer alone, as its own search arranged it, which needn't be the lowest way. What is added can squeeze the spectators into the rest of a small cell, which can cost more than on a wide face at this coverage. Only a metal atom that is added, bare or in a complex, may bond to spectators, and not if one of its ligands is their like. Any other bond to one counts as another species, and so as another step. Whether such a layer would form, or last at a process's temperature, isn't tested here.", "the_layer_alone_in_rev-vdW-DF2": {"copies_by_their_bonds": {"I to 1 Si": 6, "I to 1 Mo and 2 Si": 1}, "it_rebuilds_the_face": "It moves atoms of the slab by up to about 1.0 Å."}, "known_errors": ["Against 9 binding energies of H, O and small molecules on Ru, Rh and Ir, derived from measurements, the mean absolute error was 0.33 eV (29% of the mean size) in rev-vdW-DF2, 0.49 (43%) in r²SCAN+rVV10, 0.33 (29%) in optB88-vdW and 0.29 (25%) in RPBE. In rev-vdW-DF2, all of them were too strong. RPBE's error is mostly that of NH₃ and two alkanes, which it binds too weakly or not at all. In rev-vdW-DF2, 7 differences between them of over 0.2 eV (0.61 on average) were 25% off, and 100% had the right sign. So rev-vdW-DF2 missed our pass mark (0.2 eV and 25%, with differences under 50% off and 85% right in sign). Trends between faces are barely tested. No measured case had a halogen, a precursor or a large ligand, or was on Mo or a compound.", "That check is of clean faces. Among spectators only two values were checked, water's binding among O on Ru and CO's barrier to burning among O on Rh (with 0.44 of a layer, against the measured 0.5), and the mean absolute error was 0.18 eV (20% of the mean size) in rev-vdW-DF2, 0.33 (37%) in r²SCAN+rVV10, 0.18 (21%) in optB88-vdW and 0.27 (30%) in RPBE. These are too few for a pass.", "A lower arrangement may exist. A fragment that is no step's reactant has seldom had such a start.", "Of 161 random states and tops on covered faces, a search twice as long from another seed found one lower by over 0.1 eV for 29 (18%), by 1.12 eV at most, and only a higher one for 25. It found one for 1 of the 2 that had none.", "In 14 random cases with no spin in the narrower cells, VASP's r²SCAN+rVV10 gave the saddles' heights over their two ends within 0.008 eV of this program's on average (1.0% of their mean size), and 0.04 eV at worst."], "search": "The learned potential PET-MAD relaxed 124 starts, and then 64 changes to the lowest. Some were set aside, as it bonded to a spectator (17 starts); one of the slab's atoms left its site (15 starts); a spectator rose out of contact with the slab (9 starts); it broke up (5 starts); two spectators came within bonding distance (1 start). Another learned potential relaxed the lowest again. DFT relaxed 5 of the proposed structures.", "reaction": "2 HI(g) + SiH4(g) → SiHI2* + 2.5 H2(g)", "its_energy_eV": {"covered": {"rev-vdW-DF2": -1.45, "r²SCAN+rVV10": -1.56, "optB88-vdW": -1.52, "RPBE": 0.38, "range": "1.94 eV, 158% of their mean size (0.11 eV without RPBE)", "signs": "differ, but only by RPBE's"}, "clean": {"rev-vdW-DF2": -2.67, "r²SCAN+rVV10": -2.79, "optB88-vdW": -2.77, "RPBE": -1.76}}, "rise_from_the_clean_face_eV": {"rev-vdW-DF2": 1.22, "r²SCAN+rVV10": 1.23, "optB88-vdW": 1.25, "RPBE": 2.14, "range": "0.92 eV, 63% of their mean size (0.03 eV without RPBE)", "signs": "agree"}, "in_rev-vdW-DF2": {"bonded": "Si to 1 Si", "bonded_on_the_clean_face": "Si to 1 Si", "bonds_to_the_slab_Å": {"Si2–Si(s)": [2.39]}, "own_bonds_Å": {"I1–Si2": 2.48, "Si2–H3": 1.5, "Si2–I4": 2.48}, "bader_charge_e": -0.09, "bader_charges_e": {"I1": -0.46, "Si2": 1.45, "H3": -0.61, "I4": -0.47}, "work_function_eV": {"the_layer_alone": 5.22, "with_it": 5.18}, "wavenumbers_cm-1": "25 43 49 53 60 96 208 345 357 640 670 2092", "to_the_nearest_spectators_Å": ["H3–I(l) 3.73", "I4–I(l) 3.81", "I1–I(l) 3.81"], "structure_Å": "I1 0.00 0.00 3.83; Si2 0.50 -1.70 2.09; H3 2.00 -1.74 2.03; I4 -0.24 -3.88 2.98; Si(s) -0.15 -1.50 -0.20; I(l) 5.72 -1.69 2.27; I(l) 0.96 -7.07 1.27; I(l) -3.28 -1.18 2.29"}, "doubts": ["Some of these results are doubtful; see the notes after them."], "notes_on_the_results": {"doubts": ["SiHI2*, with the layer, moves an atom of the slab by about 0.88 Å, so it doesn't simply lie on the face as that was cut.", "In rev-vdW-DF2 1 of 5 starts of SiHI2* on the clean face didn't stay as they were. The lowest of those became SiHI* + I*, 0.23 eV below the given state, which may be short-lived."]}, "run_times": ["a search for a fragment's layers with the learned potential PET-MAD (102 atoms): 2,400 s on 16 vCPUs (AMD EPYC).", "anneals by molecular dynamics, and relaxations with a learned potential, and not DFT (91 atoms): 99 s on one shared H100.", "relaxations with a learned potential, and not DFT, 2 runs (91 to 95 atoms): 1 to 2 s each on one shared H100.", "rev-vdW-DF2 relaxation of a slab in our DFT code, 10 runs (91 to 95 atoms): 82 to 315 s each on 16 vCPUs (AMD EPYC, Intel Xeon).", "rev-vdW-DF2 single point on a slab in our DFT code, with a search for lower electronic states, 3 runs (91 to 95 atoms): 75 to 299 s each on 16 vCPUs (AMD EPYC, Intel Xeon).", "a search for a fragment's poses with the learned potential PET-MAD (88 atoms): 358 s on 16 vCPUs (AMD EPYC).", "a search for a fragment's poses among spectators with the learned potential PET-MAD (95 atoms): 617 s on 16 vCPUs (Intel Xeon).", "r²SCAN+rVV10 single point on a slab in our DFT code, with a search for lower electronic states, 2 runs (91 to 95 atoms): 177 to 192 s each on 16 vCPUs (AMD EPYC, Intel Xeon).", "optB88-vdW single point on a slab in our DFT code, with a search for lower electronic states, 2 runs (91 to 95 atoms): 60 to 138 s each on 16 vCPUs (AMD EPYC, Intel Xeon).", "RPBE single point on a slab in our DFT code, with a search for lower electronic states, 2 runs (91 to 95 atoms): 41 to 61 s each on 16 vCPUs (AMD EPYC).", "rev-vdW-DF2 force constants of an adsorbate by finite differences in our DFT code (95 atoms): 569 s on 16 vCPUs (Intel Xeon)."]}